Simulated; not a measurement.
{"formula": "Zr3PS3", "space_group": "I4_132", "property": "effective masses", "method": {"name": "r²SCAN without spin–orbit coupling or phonons, as the bare bands' conductivity masses, averaged over each edge's carriers at 300 K", "program": "The DFT code and BoltzTraP2 26.3.1"}, "notes": ["The distance to the next band is the least at one k-point, among the states within 0.1 eV of the edge.", "Coordinates of k are in the reciprocal axes of the conventional cell."], "caution": "Some of these results are doubtful; see the notes after them.", "values": {"electron_mass_mₑ": 0.63, "electron_density_of_states_mass_mₑ": 3.5, "effective_density_of_conduction_states_at_300_K_per_cm3": 1.6e+20, "conduction_bottom_at": "near k = (0.61, 0.39, 0)", "distance_to_the_next_conduction_band_eV": 0.05, "hole_mass_mₑ": 0.55, "hole_density_of_states_mass_mₑ": 3.3, "effective_density_of_valence_states_at_300_K_per_cm3": 1.5e+20, "valence_top_at": "near k = (0.33, 0, 0)", "distance_to_the_next_valence_band_eV": 0.03}, "structure": {"cell": {"a": 10.423}, "sites": [["Zr", "24g", 0.125, 0.12, 0.37], ["P", "8a", 0.125, 0.125, 0.125], ["S", "24h", 0.125, 0.3762, 0.8738]], "relaxed_in": "r²SCAN", "starting_structure": "a calculated one from the Alexandria database"}, "ground_state": {"method": "r²SCAN", "program": "dft", "energy_above_hull_meV_per_atom": 0, "magnetic_order": "none"}, "notes_on_the_results": {"notes": ["The gap of these bands, 0.12 eV, is well under HSE06's with spin–orbit coupling, 0.22, so their edges may be other states than the real ones, or have other shapes.", "The remaining notes are on the crystal's structure and ground state.", "In r²SCAN, a gap as narrow as this crystal's is often half the real one, or less."], "on_the_method": {"known_error": "These bands' gap is far from HSE06's, which our tests don't cover, and a light band's mass can then be off by a factor of two or more."}}, "run_times": {"this_property": ["r²SCAN single point with band energies, 6 runs (28 atoms, 4×4×4 k-mesh): from 15 s (bands at 10 k-points) to 1.9 min (bands at 320 k-points) on 16 vCPUs (AMD EPYC), summing to 7.1 min.", "r²SCAN single point with band energies (28 atoms, 4×4×4 k-mesh, bands at 1 k-point): 21 s on 4 vCPUs (AMD EPYC).", "BoltzTraP2, band interpolation and Boltzmann transport (28 atoms, 10 bands, 504 irreducible k-points): 8 s on 4 vCPUs (Intel Xeon).", "Together these used 1.9 vCPU-hours."]}}